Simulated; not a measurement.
{"material": "amorphous As₃₀Te₅₉Se₁₁", "nominal_atomic_percent": {"As": 30.0, "Se": 11.0, "Te": 59.0}, "how_its_cells_were_made": "A learned potential (a NEP) cooled 6 melts of about 100 atoms (starting temperature 1200 K) at 0.7 K/ps, under 0.3 GPa, and another, PET-MAD, annealed them. VASP, in r²SCAN+rVV10 without spin, then relaxed each glass's atoms and volume at 0 K. The melts were cooled under a load, which was chosen to bring six trial glasses near their measured densities. So fast a quench leaves more disorder than a real glass has, and the composition may really crystallise or unmix.", "cell": "Number 3 of 6. One cell's values scatter about the glass's.", "atoms_in_the_cell": {"As": 30, "Se": 11, "Te": 59}, "structure": {"method": "A learned potential's quench, last relaxed in r²SCAN+rVV10 by our DFT code.", "cubic_cell_side_angstrom": 14.811, "positions_angstrom": {"As": [[12.85, 9.1, 7.24], [6.89, 6.14, 10.47], [3.59, 0.56, 12.46], [6.04, 4.19, 9.11], [9.66, 12.67, 13.66], [5.61, 14.09, 11.82], [12.89, 4.32, 10.73], [10.31, 5.98, 8.53], [2.01, 0.71, 0.9], [7.66, 8.75, 2.97], [6.84, 14.58, 5.53], [9.31, 11.01, 0.74], [14.75, 7.54, 14.44], [10.13, 8.82, 14.71], [12.0, 10.07, 13.61], [8.23, 8.4, 13.11], [9.68, 1.56, 1.55], [0.32, 1.23, 5.52], [1.19, 3.69, 8.36], [14.13, 7.39, 3.69], [6.17, 3.64, 5.34], [8.79, 14.11, 2.15], [4.4, 7.56, 4.6], [3.95, 7.74, 9.47], [14.32, 4.17, 1.72], [1.44, 9.66, 5.92], [3.99, 4.15, 10.44], [6.31, 3.38, 1.43], [4.28, 9.19, 2.74], [7.34, 9.55, 9.95]], "Se": [[4.08, 14.79, 14.75], [6.8, 7.31, 4.71], [8.17, 2.96, 2.97], [1.9, 9.47, 2.78], [4.9, 7.09, 11.57], [2.11, 13.57, 11.67], [5.57, 1.57, 6.47], [13.6, 1.88, 1.62], [7.04, 7.6, 8.55], [1.35, 3.34, 5.99], [7.96, 14.05, 14.65]], "Te": [[0.33, 10.76, 12.33], [1.12, 2.78, 13.61], [0.77, 7.12, 5.87], [13.05, 13.11, 5.97], [7.64, 10.98, 7.76], [9.73, 9.04, 11.0], [7.01, 10.75, 13.26], [5.34, 3.24, 12.5], [10.43, 12.77, 6.85], [13.44, 12.88, 10.32], [7.15, 1.37, 11.33], [14.62, 14.79, 12.22], [9.63, 4.61, 6.44], [13.43, 9.5, 0.95], [9.37, 0.49, 5.4], [6.8, 5.79, 0.39], [12.94, 5.02, 3.75], [6.31, 14.8, 2.85], [10.51, 4.75, 1.22], [3.06, 2.02, 9.21], [14.11, 1.97, 9.16], [7.45, 13.51, 8.79], [4.16, 10.41, 9.68], [9.73, 4.0, 10.29], [10.13, 8.09, 3.54], [11.69, 1.44, 3.33], [7.64, 11.13, 4.12], [0.62, 9.95, 8.52], [1.31, 14.41, 7.37], [1.5, 12.66, 3.37], [13.14, 10.5, 5.0], [2.84, 0.3, 3.53], [0.54, 13.37, 0.77], [12.79, 1.72, 6.74], [1.25, 7.49, 9.64], [12.62, 4.52, 14.28], [5.34, 12.13, 2.91], [4.11, 9.52, 6.33], [11.4, 6.23, 12.31], [11.56, 1.09, 12.52], [9.57, 2.27, 8.06], [11.4, 11.86, 2.09], [4.7, 13.73, 9.37], [8.73, 4.01, 14.02], [3.4, 13.22, 5.97], [1.36, 6.91, 1.95], [3.15, 4.44, 14.55], [4.38, 7.53, 0.72], [13.01, 5.8, 8.58], [0.5, 4.99, 11.79], [4.79, 5.19, 7.02], [13.33, 8.53, 11.93], [4.45, 3.72, 3.33], [11.11, 14.47, 10.22], [11.79, 13.86, 14.73], [10.15, 8.12, 6.32], [2.03, 8.87, 13.48], [11.57, 10.82, 8.76], [4.35, 10.74, 12.41]]}}, "density": {"method": "The volume that VASP's r²SCAN+rVV10 gave after the learned potential's quench.", "known_error": "It was about 4% under the measured density in 32 chalcogenide glasses and films.", "g_per_cm3": 5.44}, "thermal_conductivity": {"method": "Calculated by the harmonic theory of Allen and Feldman, in r²SCAN+rVV10 without spin, by our plane-wave PAW DFT code. That relaxed the cell's atoms again at its volume, to 0.003 eV/Å, and found its force constants by perturbation theory, at 300 eV and Γ. They were interpolated to 4×4×4 wavevectors. The long-ranged forces of the Born charges are left out in this cell, where the filled and empty levels at that k-point, which may be a defect's, lie within 0.5 eV, and the levels there are smeared by 0.05 eV. A mode's diffusivity sums its couplings to the others by the heat flux, and we gave that sum's delta function a Gaussian's standard deviation of 0.29 meV, which is four spacings of the lower half of the modes. The modes have Bose–Einstein statistics, and the structure is frozen at every temperature. Anharmonicity, the long free paths of sound waves, any electrons' heat and a film's interfaces are left out.", "known_error": "It usually reads low, and it failed its check on changes. For about 35 chalcogenide glasses and films at room temperature, it gave a median of about 0.75 of the measured value, and 0.6 to 1.15 for eight in ten. Most bulk selenides read about 0.7, as did Ge₂Sb₂Te₅, the best-measured film, while one laboratory's films and two Te-rich glasses mostly read high. It followed the changes among bulk Ge–Ga–Se glasses, but among like tellurides it did worse than assuming none. Other temperatures are unchecked, and many such glasses soften or crystallise below 600 K.", "at_300_k_w_per_m_k": 0.132, "along_x_y_and_z_at_300_k_w_per_m_k": [0.148, 0.121, 0.125], "by_temperature_w_per_m_k": {"100 K": 0.124, "150 K": 0.129, "200 K": 0.13, "250 K": 0.131, "300 K": 0.132, "400 K": 0.132, "500 K": 0.132, "600 K": 0.132}}, "run_times": ["r²SCAN+rVV10 relaxation, perturbation theory and Allen–Feldman sums in our DFT code (100 atoms): 2,751 s on 16 vCPUs (AMD EPYC)."]}